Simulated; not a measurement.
{"formula": "SrScAg2", "space_group": "P4/mmm", "property": "electric field gradients and quadrupole couplings", "method": {"name": "r²SCAN", "program": "dft", "known_error": "In our tests on 74 crystals, 83 quadrupole couplings of various elements lay typically 10% from the measured ones, and within 25% four times in five, though small ones can be far off."}, "notes": ["The gradients are for atoms at rest. Vzz is the tensor's principal value of largest size. A coupling is the size of eQVzz/h, for the isotope's tabulated quadrupole moment Q (Stone, IAEA, INDC(NDS)-0833, 2021)."], "caution": "Some of these results are doubtful; see the notes after them.", "structure": {"cell": {"a": 3.599, "c": 7.473}, "sites": [["Sr", "1a", 0, 0, 0], ["Sc", "1b", 0, 0, 0.5], ["Ag", "2h", 0.5, 0.5, 0.3027]], "relaxed_in": "r²SCAN", "starting_structure": "a calculated one from the Alexandria database"}, "values": {"sites": {"Sr": {"Vzz_1e21_V_per_m2": -6.8, "asymmetry": 0.0, "isotope": "87Sr", "quadrupole_coupling_size_MHz": 50.1, "highest_NQR_line_MHz": 8.36}, "Sc": {"Vzz_1e21_V_per_m2": 1.63, "asymmetry": 0.0, "Vzz_axis": "along c", "isotope": "45Sc", "quadrupole_coupling_size_MHz": 8.65, "highest_NQR_line_MHz": 1.85}, "Ag": {"Vzz_1e21_V_per_m2": -2.23, "asymmetry": 0.0}}}, "ground_state": {"method": "r²SCAN", "program": "dft", "energy_above_hull_meV_per_atom": 70, "magnetic_order": "none"}, "notes_on_the_results": {"notes": ["At Sr and Ag, a coarser mesh of k-points may change the gradient by up to a quarter, or by 0.04 × 10²¹ V/m² where it is small."]}, "run_times": {"this_property": ["r²SCAN single point with electric field gradients (4 atoms, 10,240 k-points): 9 s on 16 vCPUs (AMD EPYC).", "r²SCAN single point with electric field gradients (4 atoms, 4,046 k-points): 23 s on 4 vCPUs (AMD EPYC).", "Together these used 3.9 vCPU-minutes."]}}